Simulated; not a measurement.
{"formula": "ZnVO(PO4)", "space_group": "C2/c", "property": "effective masses", "method": {"name": "r²SCAN+U without spin–orbit coupling or phonons, as the bare bands' conductivity masses, averaged over each edge's carriers at 300 K", "program": "The DFT code and BoltzTraP2 26.3.1"}, "notes": ["A carrier's mass is the harmonic mean over directions.", "The distance to the next band is the least at one k-point, among the states within 0.1 eV of the edge.", "The moments are held in their order, which a real crystal may have lost at 300 K. Another order, even of nearly the same energy, can halve or double a heavy mass.", "Values are capped at 50 mₑ. A heavier mass is only rough, and the interpolation's noise can make it far too light.", "These masses can depend strongly on the U, and with the same U two codes differed by a quarter in one of our tests. Real carriers in such a crystal may hop as small polarons, which are left out.", "The remaining notes are on the crystal's structure and ground state.", "In our tests on oxides, the gap in r²SCAN with a U missed measured ones by 0.5 eV on average, and was about as often too wide as too narrow.", "r²SCAN+U can choose the wrong magnetic order, or give one to a crystal that really has none."], "caution": "Some of these results are doubtful; see the notes after them.", "structure": {"cell": {"a": 7.268, "b": 8.1, "c": 7.074, "beta": 118.06}, "sites": [["Zn", "4e", 0, 0.3139, 0.25], ["V", "4a", 0, 0, 0], ["P", "4e", 0, 0.6428, 0.25], ["O", "4e", 0, 0.0865, 0.25], ["O", "8f", 0.0209, 0.2521, 0.5819], ["O", "8f", 0.1831, 0.4841, 0.8541]], "relaxed_in": "r²SCAN+U (U = 1 eV on V)", "starting_structure": "a calculated one from the Materials Project"}, "values": {"electron_mass_mₑ": 2.3, "electron_masses_by_direction_mₑ": {"along c": 0.98, "normal to the bc plane": 3.5, "along b": "over 50"}, "electron_density_of_states_mass_mₑ": 3.8, "effective_density_of_conduction_states_at_300_K_per_cm3": 1.8e+20, "distance_to_the_next_conduction_band_of_its_spin_eV": 1.16, "hole_mass_mₑ": 3.5, "hole_masses_by_direction_mₑ": {"along c": 1.2, "along b": "over 50", "normal to the bc plane": "over 50"}, "hole_density_of_states_mass_mₑ": 12, "effective_density_of_valence_states_at_300_K_per_cm3": 1.1e+21, "distance_to_the_next_valence_band_of_its_spin_eV": 0.0}, "ground_state": {"method": "r²SCAN+U", "program": "dft", "energy_above_hull_meV_per_atom": 24, "magnetic_order": "antiferromagnetic"}, "notes_on_the_results": {"notes": ["Electrons: 0.98 mₑ along c, 3.53 normal to the bc plane and 210 along b, with a harmonic mean of 2.29. Their density-of-states mass, with all bands and valleys, is 3.76 mₑ. At the edge's own wavevector, the next band of its spin lies 1.31 eV higher. Among the states within 0.1 eV of the edge, that vertical distance falls to about 1.16 eV.", "Holes: 1.19 mₑ along c, 87 along b and 130 normal to the bc plane, with a harmonic mean of 3.48. Their density-of-states mass, with all bands and valleys, is 12.3 mₑ. At the edge's own wavevector, the next band of its spin lies 0.28 eV lower. Among the states within 0.1 eV of the edge, that vertical distance falls to zero.", "The gap of these bands, 1.23 eV, is well under HSE06's, 2.70, but HSE06 can overstate the gaps of such compounds, so either may be the nearer.", "The magnetic cell is twice as large as the crystal's primitive cell. That folds the bands, so the next band can be the same one, brought from another wavevector.", "A check of the slopes at some points suggests that the interpolation makes the holes about 7% too light."], "on_the_method": {"known_error": "We have no test on magnets or on bands as narrow as its holes', whose masses depend strongly on the functional and the U, and whose real carriers often hop as small polarons."}}, "run_times": {"this_property": ["r²SCAN+U single point with band energies, 7 runs (32 atoms, 120 k-points, spin-polarised): from 21 s (bands at 1 k-point) to 1.7 min (bands at 320 k-points) on 16 vCPUs (AMD EPYC), summing to 7.7 min.", "BoltzTraP2, band interpolation and Boltzmann transport (32 atoms, 8 bands, 821 irreducible k-points): 33 s on 4 vCPUs (AMD EPYC).", "Together these used 2.1 vCPU-hours."]}}